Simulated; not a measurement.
{"defect": "a dangling bond on C, backed by three C", "place": "0.9 Å into the diamond from interface 1, diamond(111) under SiO₂", "stack": "SiO₂ on diamond(111)", "series": ["the dangling bonds of one stack, in a stack of SiO₂ on diamond(111)"], "model": "The clean cell has 294 atoms and is 10.1 × 11.0 Å in the plane. It repeats 10 Å of diamond and 10 Å of amorphous SiO₂, with no vacuum. In the plane the diamond has r²SCAN's lattice constant (a = 3.560 Å). The film is one small, fully bonded network of about 2.2 g/cm³, which stands in for the glass. Each face has 18 C–O bonds to the film. In r²SCAN the oxide's conduction band lies under the diamond's. The cell is one of 48 networks that were annealed by switching bonds under a model of springs, with four H atoms on chosen sorts of site. The learned potential PET-MAD relaxed the lowest, and r²SCAN chose among eight for a low energy, a clean gap, a small field in the channel and a usual density. The cell was aged until 47 anneals and pushes with PET-MAD proposed nothing that r²SCAN put 0.01 eV lower. r²SCAN then relaxed its atoms and its period. A real interface has many local structures, and this is only one.", "method": "Plane-wave PAW DFT in our DFT code, with waves that fade out about a cutoff of 510 eV and end at 561, the one k-point (¼, ¼, ¼) and 0.01 eV of Gaussian smearing. The meta-GGA r²SCAN and the screened hybrid HSE06 each relaxed all the atoms, at a fixed lattice. The learned potential PET-MAD, which knows no charge, relaxed 12 starts near this site and proposed 4 forms. Rough neutral single points, and then the relaxed states' orbitals, suggested which charges could be stable with the Fermi level between about -1.6 and 5.3 eV on HSE06's scale below. No charge past ±4 was tried, nor past ±2 in a cell that differs from the clean one only by an O atom or an added H. r²SCAN relaxed the likeliest forms, and some that were built by rule, with the charge +1, 0 or −1. HSE06 relaxed the lowest of them and further starts, with the charge +1, 0 or −1. Each charge's lowest state was then solved again, in every functional, with a free spin and a search for lower electronic states. A charge counts only if it stays at the defect. Its periodic images are removed by this study's own solution of Komsa and Pasquarello's model, with a Gaussian charge and a fitted dipole between layers of calculated permittivity, lined up at the far atoms. As a check, HSE06 relaxed each state again in a cell of twice the area, without that search. A layer's band edges are calculated apart, in the same functional on a k-mesh, and lined up by the potential at its inner atoms. They are the bulk material's, and lack a thin layer's confinement, though a monolayer's are those of the lone sheet. A crystal's have r²SCAN's shift from spin–orbit coupling, which nothing else has, and a glass's lie in the tails of its bands. No energy has vibrations or temperature.", "known_errors": "Against 10 measured levels of dangling bonds at Si and SiC under SiO₂, HSE06 was 0.58 eV off on average (28% of the gap). That failed our check, as it did no better between like cases than predicting no change. On Si its +1/0 levels were on average 0.31 eV too low (28%), and its 0/−1 levels 0.13 eV too high (12%). On SiC those of a C adatom over a second-layer C, which may not be the measured centre, were 2.01 eV too high (62%). On the hollow site, which was tried afterwards, its +1/0 level was 0.43 eV too low (13%), and its 0/−1 level 0.92 eV too high (28%). Against 46 measured levels of main-group defects in bulk crystals, placed in the middle of such stacks' channels, HSE06 gave a value for 43, and was 0.13 eV off on average (7% of the gap). That missed our marks, but beat predicting no change between like cases. Against 24 measured levels of transition metals placed likewise, HSE06 was 0.18 eV off on average (13% of the gap). That passed our check. Against 9 measured levels in insulators, which are less surely assigned, HSE06 gave a value for 7, and was 0.54 eV off on average (8% of the insulator's calculated gap), mostly too low. That missed our marks, but beat predicting no change between like cases. Against 36 measured valence offsets at insulators, HSE06 was 0.73 eV off on average (36% of their size), mostly too low. That missed our marks, but beat predicting no change between like cases. HSE06's isotropic hyperfine couplings were a median of 22% from 9 measured ones. That missed our marks, but beat predicting no change between like cases. A 4×4 k-mesh moved r²SCAN's formation energies of seven defects by up to 0.03 eV (about 1%) in a stack on Si that is 12 Å wide, and a Si vacancy's by 0.18 eV (about 5%) in one of 11 Å. The search for forms had one round unless the method says two, and it can miss a lower one, above all in a glass. After one round, a harder search put some charge over 0.1 eV lower in r²SCAN in 18 of 70 random defects, by 0.55 eV on average (19% of those formation energies) and up to 1.3. After two, a third round did so in 8 of 50 others, by 0.47 eV on average (23% of those formation energies) and up to 1.0. A state with fewer than two unpaired electrons had our DFT code's light search for lower electronic states, and its standard one lowered none of 180 such states. In 139 defects, VASP's r²SCAN levels on the same structures differed by 0.02 eV on average (0.8% of the first layer's HSE06 gap).", "notes": ["It was made by taking an H atom off, so its formation energy counts from the passivated site.", "In HSE06 the conduction band of amorphous SiO₂ reaches into the gap of diamond, to 3.82 eV, so a level or a Fermi level over that lies in that band.", "At a level outside the gap of diamond, one of the two charges would in time give its carrier to those bands. It stays at the defect here, since this thin cell's gap is wider or its own atoms hold it."], "conventions": "Edges, levels and orbitals count from each functional's own valence edge of diamond, where that layer comes nearest to the defect. A formation energy has the Fermi level there, and exchanges atoms with H₂ molecules. Atoms keep their numbers in the clean stack. The near atoms' places count from the defect's centre, with z across the layers. Each is at its periodic image nearest that, so a bond may cross the cell's edge. An IAO charge is an atom's charge in our DFT code's intrinsic atomic orbitals. A distortion includes any shift of whole layers against each other, which so small a cell can exaggerate.", "the_site_in_the_clean_stack_in_HSE06": {"atoms": [{"atom": "H201", "bonds_angstrom": ["C 1.084"], "iao_charge": 0.2}, {"atom": "C195", "bonds_angstrom": ["H 1.084", "C 1.526", "C 1.527", "C 1.529"], "bond_angles_degrees": [108.6, 108.7, 108.7, 110.1, 110.3, 110.4], "iao_charge": -0.16}]}, "band_edges_eV": {"HSE06": {"diamond": {"valence": 0.0, "conduction": 5.29}, "amorphous SiO₂": {"valence": -3.65, "conduction": 3.82}}, "HISS": {"diamond": {"valence": 0.0, "conduction": 6.02}, "amorphous SiO₂": {"valence": -3.89, "conduction": 4.65}}, "TASK": {"diamond": {"valence": 0.0, "conduction": 4.32}, "amorphous SiO₂": {"valence": -3.92, "conduction": 4.58}}, "r²SCAN": {"diamond": {"valence": 0.0, "conduction": 4.35}, "amorphous SiO₂": {"valence": -3.3, "conduction": 3.06}}, "G₀W₀ from HSE06, in the bulk crystal, on HSE06's scale, with no like correction to the defect's levels": {"known_error": "G₀W₀'s edges aren't shown to be better than the hybrids'. It has no vertex terms or vibrations, its gap of Si is 1.41 eV, or 26% over the 1.12 measured at room temperature, and a start from r²SCAN made seven crystals' gaps 6 to 15% narrower.", "diamond": {"valence": -0.88, "conduction": 5.21}}}, "lowest held charges as the Fermi level rises through the gap of diamond": {"HSE06": ["0", "−1"], "HISS": ["+1", "0", "−1"], "TASK": ["0", "−1"], "r²SCAN": ["0", "−1"]}, "charge_transition_levels": [{"charges": "+1/0", "eV": {"HSE06": -0.05, "HISS": 0.08, "TASK": -0.61, "r²SCAN": -0.41}, "against diamond": {"under the valence edge": ["HSE06", "TASK", "r²SCAN"], "in the gap": ["HISS"]}, "in_HSE06": {"both_charges_can_be_the_lowest": true, "mass_weighted_distortion_angstrom_root_u": 0.6, "from the edges of diamond, eV": {"over_valence": -0.05, "under_conduction": 5.35}, "from the edges of amorphous SiO₂, eV": {"over_valence": 3.6, "under_conduction": 3.87}, "at the fixed atoms of charge +1": {"vertical_level_eV": 0.41, "relaxation_energy_eV": 0.46}, "eV in a cell of twice the area": -0.06}}, {"charges": "0/−1", "eV": {"HSE06": 3.19, "HISS": 3.73, "TASK": 2.39, "r²SCAN": 2.65}, "against diamond": {"in the gap": ["HSE06", "HISS", "TASK", "r²SCAN"]}, "in_HSE06": {"both_charges_can_be_the_lowest": true, "mass_weighted_distortion_angstrom_root_u": 0.7, "from the edges of diamond, eV": {"over_valence": 3.19, "under_conduction": 2.11}, "from the edges of amorphous SiO₂, eV": {"over_valence": 6.84, "under_conduction": 0.63}, "at the fixed atoms of charge 0": {"vertical_level_eV": 3.51, "relaxation_energy_eV": 0.32}, "at the fixed atoms of charge −1": {"vertical_level_eV": 2.83, "relaxation_energy_eV": 0.36}, "eV in a cell of twice the area": 3.18}}], "U = E(q+1) + E(q−1) − 2E(q), in eV, by q": {"0": {"HSE06": 3.24, "HISS": 3.65, "TASK": 3.0, "r²SCAN": 3.06}}, "charge_states": [{"charge": "+1", "formation_energy_eV": {"HSE06": 2.3, "HISS": 2.21, "r²SCAN": 2.54}, "in_HSE06": {"net_spin_moment_mu_B": 0, "atoms": [{"atom": "C195", "bonds_angstrom": {"C170": 1.461, "C179": 1.461, "C169": 1.464}, "bond_angles_degrees": [117.7, 117.9, 118.0], "iao_charge": 0.28, "iao_charge_in_the_clean_stack": -0.16}], "largest_move_of_a_host_atom_angstrom": {"within 5 Å": 0.25, "beyond": 0.02}, "localised_orbitals": [{"eV": 0.29, "spin": "both", "filling": 0.0, "share_on_the_near_atoms": 0.82, "largest_shares": {"C195": 0.49}}], "included_correction_for_periodic_images_eV": 0.22, "near_atoms_angstrom": {"C195": [0.0, 0.0, -0.14], "C170": [-1.25, 0.73, -0.35], "C179": [1.25, 0.73, -0.35], "C169": [0.0, -1.44, -0.38], "C159": [1.25, 0.73, -1.95], "C150": [-1.26, 0.73, -1.95], "C149": [0.0, -1.45, -1.96], "C197": [1.25, -2.17, 0.13], "C187": [-1.26, -2.17, 0.14], "C189": [-2.51, -0.01, 0.16], "C184": [2.51, -0.01, 0.17], "C200": [-1.25, 2.18, 0.15], "C196": [1.26, 2.18, 0.15], "C134": [1.26, -0.72, -2.43], "C136": [0.0, 1.46, -2.43], "C138": [-1.26, -0.73, -2.44], "O252": [1.19, -2.15, 1.51]}}, "change of HSE06's formation energy in a cell of twice the area, eV": 0.01}, {"charge": "0", "formation_energy_eV": {"HSE06": 2.25, "HISS": 2.29, "r²SCAN": 2.14}, "in_HSE06": {"net_spin_moment_mu_B": 1, "atoms": [{"atom": "C195", "bonds_angstrom": {"C170": 1.494, "C179": 1.496, "C169": 1.498}, "bond_angles_degrees": [113.8, 113.9, 114.0], "iao_charge": 0.0, "iao_charge_in_the_clean_stack": -0.16}], "largest_move_of_a_host_atom_angstrom": {"within 5 Å": 0.11, "beyond": 0.01}, "hirshfeld_spins": {"C195": 0.62}, "hyperfine_couplings_MHz": [{"atom": "C195", "isotope": "C-13", "isotropic": 222.5, "principal_values": [145.3, 145.3, 377.0]}, {"atom": "C150", "isotope": "C-13", "isotropic": 33.3, "principal_values": [27.9, 28.4, 43.6]}, {"atom": "C159", "isotope": "C-13", "isotropic": 33.3, "principal_values": [27.9, 28.5, 43.6]}, {"atom": "C170", "isotope": "C-13", "isotropic": -22.1, "principal_values": [-24.6, -24.0, -17.8]}], "localised_orbitals": [{"eV": -0.22, "spin": "up", "filling": 1.0, "share_on_the_near_atoms": 0.74, "largest_shares": {"C195": 0.45}}, {"eV": 3.28, "spin": "down", "filling": 0.0, "share_on_the_near_atoms": 0.86, "largest_shares": {"C195": 0.58}}], "included_correction_for_periodic_images_eV": 0.0, "near_atoms_angstrom": {"C195": [0.0, 0.0, 0.0], "C170": [-1.25, 0.73, -0.37], "C179": [1.25, 0.73, -0.37], "C169": [0.0, -1.45, -0.39], "C159": [1.26, 0.73, -1.92], "C150": [-1.27, 0.73, -1.92], "C149": [0.0, -1.46, -1.93], "C197": [1.24, -2.17, 0.12], "C189": [-2.5, 0.0, 0.15], "C187": [-1.25, -2.17, 0.13], "C184": [2.5, 0.0, 0.16], "C200": [-1.25, 2.17, 0.15], "C196": [1.26, 2.17, 0.15], "C134": [1.26, -0.72, -2.42], "C136": [0.0, 1.46, -2.42], "C138": [-1.26, -0.72, -2.43], "O252": [1.19, -2.16, 1.52]}}, "change of HSE06's formation energy in a cell of twice the area, eV": 0.0}, {"charge": "−1", "formation_energy_eV": {"HSE06": 5.44, "HISS": 6.02, "r²SCAN": 4.79}, "in_HSE06": {"net_spin_moment_mu_B": 0, "atoms": [{"atom": "C195", "bonds_angstrom": {"C170": 1.497, "C179": 1.499, "C169": 1.501}, "bond_angles_degrees": [109.7, 109.8, 109.9], "iao_charge": -0.45, "iao_charge_in_the_clean_stack": -0.16}], "largest_move_of_a_host_atom_angstrom": {"within 5 Å": 0.04, "beyond": 0.02}, "localised_orbitals": [{"eV": 3.18, "spin": "both", "filling": 1.0, "share_on_the_near_atoms": 0.9, "largest_shares": {"C195": 0.61}}], "included_correction_for_periodic_images_eV": 0.26, "near_atoms_angstrom": {"C195": [0.0, 0.0, 0.13], "C170": [-1.22, 0.71, -0.36], "C179": [1.23, 0.71, -0.36], "C169": [0.0, -1.41, -0.38], "C159": [1.27, 0.73, -1.9], "C150": [-1.27, 0.73, -1.91], "C149": [0.0, -1.46, -1.91], "C197": [1.23, -2.17, 0.13], "C189": [-2.5, 0.01, 0.15], "C184": [2.5, 0.01, 0.16], "C187": [-1.24, -2.17, 0.13], "C200": [-1.25, 2.16, 0.15], "C196": [1.26, 2.16, 0.15], "C134": [1.26, -0.72, -2.42], "C136": [0.0, 1.45, -2.42], "C138": [-1.26, -0.72, -2.42], "O252": [1.19, -2.18, 1.52]}}, "change of HSE06's formation energy in a cell of twice the area, eV": -0.01}], "agreement_of_the_functionals": {"formation_energies_of_one_sign": "3 of 3"}, "run_times": ["r²SCAN relaxation in our DFT code, 4 runs (293 to 294 atoms): 35 to 140 s each on 16 vCPUs (AMD EPYC, Intel Xeon).", "search of the defect's forms with the learned potential PET-MAD (293 atoms): 219 s on 16 vCPUs (AMD EPYC).", "r²SCAN single point with a search for lower states in our DFT code, 4 runs (293 to 294 atoms): 80 to 803 s each on 16 vCPUs (AMD EPYC, Intel Xeon).", "r²SCAN rough single points on the proposed forms in our DFT code (293 atoms): 70 s on 16 vCPUs (AMD EPYC).", "HSE06 relaxation in our DFT code (294 atoms): 226 s on 16 vCPUs (AMD EPYC).", "HSE06 single point with a search for lower states in our DFT code (294 atoms): 32 s on one H200.", "HSE06 relaxation in our DFT code, 4 runs (293 to 587 atoms): 12 to 37 s each on one H100.", "HSE06 single point with a search for lower states in our DFT code, 6 runs (293 atoms): 1,085 to 2,028 s each on 16 vCPUs (Intel Xeon).", "HISS single point with a search for lower states in our DFT code, 3 runs (293 atoms): 1,549 to 3,087 s each on 16 vCPUs (AMD EPYC 9755, Intel Xeon).", "HISS single point with a search for lower states in our DFT code (294 atoms): 50 s on one H200.", "TASK single point with a search for lower states in our DFT code, 4 runs (293 to 294 atoms): 69 to 180 s each on 16 vCPUs (AMD EPYC, Intel Xeon).", "HSE06 relaxation in our DFT code, 3 runs (587 to 588 atoms): 435 to 711 s each on 32 vCPUs (AMD EPYC, Intel Xeon)."]}